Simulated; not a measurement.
{"material": "amorphous Si₇₂B₂₈ oxynitride with 51% N", "nominal_atomic_percent": {"B": 11.28, "N": 30.45, "O": 29.26, "Si": 29.01}, "how_its_cells_were_made": "The learned potential PET-MAD-S 1.6 cooled 6 melts of about 101 atoms (starting temperature 3800 to 4400 K) at 110 to 120 K/ps, with its pressure corrected to DFT's, to 45% of their starting temperature, and then to 300 K in a few ps. VASP, in r²SCAN+rVV10 without spin, then relaxed each glass's atoms and volume at 0 K. Springs kept the hot anions from pairing. So fast a quench leaves more disorder than a real glass has, and the composition may really crystallise or unmix.", "caution": "Some of these results are doubtful; see the notes after them.", "cell": "Number 5 of 6. One cell's values scatter about the glass's.", "atoms_in_the_cell": {"B": 11, "N": 31, "O": 30, "Si": 30}, "structure": {"method": "A learned potential's quench, last relaxed in r²SCAN+rVV10 by our DFT code.", "cubic_cell_side_angstrom": 10.674, "positions_angstrom": {"B": [[4.0, 10.01, 5.01], [5.78, 0.93, 0.77], [10.62, 9.06, 6.68], [4.16, 1.83, 4.65], [6.14, 4.08, 7.84], [4.04, 10.56, 8.04], [6.26, 0.1, 8.89], [3.43, 4.08, 3.68], [9.64, 9.01, 8.88], [1.68, 10.51, 10.39], [8.89, 8.5, 0.63]], "N": [[1.67, 1.03, 9.69], [10.11, 3.49, 2.38], [7.56, 10.46, 3.32], [1.48, 9.46, 0.4], [4.98, 9.52, 4.06], [10.06, 0.78, 3.46], [5.23, 1.61, 3.7], [2.73, 10.13, 7.58], [3.76, 7.49, 7.85], [7.28, 5.64, 5.43], [5.31, 5.23, 7.51], [5.9, 0.93, 10.03], [3.25, 8.84, 5.41], [9.84, 9.69, 7.68], [9.25, 8.48, 9.96], [8.57, 0.86, 5.96], [4.65, 4.32, 2.92], [3.77, 7.03, 2.98], [3.74, 0.69, 5.4], [2.24, 2.3, 7.21], [0.81, 3.44, 9.36], [5.67, 2.36, 1.17], [10.41, 9.06, 5.2], [7.29, 3.37, 3.6], [0.97, 8.0, 6.94], [2.17, 4.78, 3.3], [6.33, 3.71, 9.28], [3.41, 3.12, 4.78], [5.27, 9.89, 8.21], [9.7, 8.92, 1.78], [7.54, 8.2, 1.2]], "O": [[1.48, 2.21, 2.26], [1.68, 7.03, 4.49], [7.68, 4.13, 1.13], [5.62, 10.55, 1.6], [8.13, 7.99, 4.0], [6.32, 6.49, 3.12], [0.89, 3.93, 5.52], [6.79, 3.43, 6.76], [7.52, 0.17, 8.4], [3.74, 2.92, 9.87], [7.49, 6.11, 10.11], [9.08, 3.71, 5.36], [0.45, 5.84, 9.66], [10.19, 1.49, 0.56], [1.13, 0.54, 5.46], [1.19, 7.22, 1.97], [5.72, 7.97, 9.81], [5.37, 6.19, 0.88], [2.77, 5.01, 6.83], [6.47, 7.61, 7.27], [8.96, 4.06, 9.61], [1.74, 4.55, 0.93], [1.32, 9.65, 3.09], [4.94, 6.83, 5.3], [9.77, 1.5, 8.54], [3.05, 5.35, 9.38], [9.99, 4.97, 7.44], [8.76, 5.63, 3.06], [10.1, 6.22, 5.29], [4.13, 1.22, 8.29]], "Si": [[5.32, 8.21, 8.28], [0.15, 1.87, 9.73], [5.36, 2.59, 10.14], [10.22, 4.71, 5.89], [8.52, 4.12, 2.53], [5.75, 2.97, 2.77], [0.46, 10.32, 4.28], [8.2, 8.92, 2.66], [6.03, 6.33, 6.37], [2.82, 2.03, 8.83], [2.16, 6.5, 3.06], [7.55, 4.51, 10.22], [7.49, 3.93, 5.33], [8.62, 0.61, 4.38], [0.45, 7.48, 5.37], [1.18, 3.84, 2.28], [10.28, 4.63, 8.95], [7.68, 6.44, 3.95], [2.39, 0.75, 6.44], [2.36, 3.6, 6.1], [10.54, 1.81, 2.14], [0.76, 8.81, 1.76], [4.27, 7.96, 4.35], [5.83, 0.03, 3.22], [3.7, 5.76, 7.94], [1.68, 4.81, 10.05], [4.98, 5.95, 2.43], [8.87, 0.5, 7.55], [6.54, 7.17, 0.24], [2.62, 8.52, 6.99]]}}, "density": {"method": "The volume that VASP's r²SCAN+rVV10 gave after the learned potential's quench.", "known_error": "It was 4% from the measured density (root mean square) in 45 oxide glasses and dense films.", "g_per_cm3": 2.56}, "thermal_conductivity": {"method": "Calculated by the harmonic theory of Allen and Feldman, in r²SCAN+rVV10 without spin, by our plane-wave PAW DFT code. That relaxed the cell's atoms again at its volume, to 0.003 eV/Å, and found its force constants by perturbation theory, at 500 eV and Γ. They were interpolated to 4×4×4 wavevectors, with the long-ranged forces of the Born charges. A mode's diffusivity sums its couplings to the others by the heat flux, and we gave that sum's delta function a Gaussian's standard deviation of 1.8 meV, which is four spacings of the lower half of the modes. The modes have Bose–Einstein statistics, and the structure is frozen at every temperature. Anharmonicity, the long free paths of sound waves, any electrons' heat and a film's interfaces are left out.", "known_error": "It usually reads low, and it failed its check on films. For about 55 bulk oxide glasses at room temperature, it gave a median 0.8 of the measured value, and 0.65 to 1.1 for eight in ten. About a quarter of those were measured as diffusivities, which we multiplied by our own heat capacities. For 19 oxide and nitride films the median was 0.8 too, but that range was 0.5 to 1.6, and it predicted the changes between one laboratory's films no better than assuming none. In–Zn and In–Ga–Zn oxides read 0.45 to 0.75, and no oxide of Hf or Zr could be checked. Other temperatures are nearly unchecked, and the cold values can be much lower still, as Si₃N₄'s was at 100 K.", "at_300_k_w_per_m_k": 1.08, "along_x_y_and_z_at_300_k_w_per_m_k": [1.01, 1.03, 1.2], "by_temperature_w_per_m_k": {"100 K": 0.438, "150 K": 0.669, "200 K": 0.844, "250 K": 0.977, "300 K": 1.08, "400 K": 1.22, "500 K": 1.31, "600 K": 1.37}}, "dielectric_response": {"method": "Perturbation theory in r²SCAN+rVV10 by our DFT code, on a shifted 2×2×2 mesh, with the ions' part from the harmonic modes at Γ. One soft mode can dominate that part in a cell.", "known_error": "These weren't themselves checked against measurements. In 356 oxide cells both constants were a median 2% above those of a method in VASP, whose static constant erred by about 25% against measured oxides. That one was 1.6 to 1.8 times too high for five of nine films with much La or Zr, and only 0.4 to 0.6 of the four highest measured constants, those of Nb₂O₅, SrTa₂O₆, LaLuO₃ and a bismuth borate.", "electronic_dielectric_constant": 3.04, "static_dielectric_constant": 5.78, "mean_born_charges_e": {"B": 1.97, "N": -2.13, "O": -1.83, "Si": 3.31}}, "notes_on_the_results": {"caution": ["In this cell, as last relaxed in r²SCAN+rVV10 by our DFT code, boron has only two neighbours within 2 Å at 2 of 11 sites. The learned potential's fast quench often leaves such atoms, which a real glass needn't have. In r²SCAN+rVV10, cells with them typically have a harmonic mode at 1,800 to 2,100 cm⁻¹, which cells without them lack."]}, "run_times": ["r²SCAN+rVV10 relaxation, perturbation theory with a field and Allen–Feldman sums in our DFT code (102 atoms): 404 s on 16 vCPUs (AMD EPYC)."]}